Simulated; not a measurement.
{"formula": "Lu3Ni5O12", "space_group": "Ia-3d", "property": "magnetic ground state among collinear orders", "method": {"name": "r²SCAN+U (U = 2.4 eV on Ni)", "program": "dft", "known_error": "On oxides and halides with a U in our tests, it told rightly whether a magnet has a net moment or is an antiferromagnet in 158 of 184, missed measured ordered moments by 0.3 μB on average, and gave an order to 10 of 11 that really have none. Its competing phases and elements may have used any of our builds. Put on one zero, their energies agreed within 0.13 meV per atom in nine of ten, but about one magnetic run in fifty ended in another state."}, "notes": ["The moments are spins alone, and a site's is that within a sphere whose radius is about 0.4 of its atom's shortest bond.", "A label such as Ni1 counts that element's sites, in the structure's order.", "In our tests on oxides of divalent Mn or Ni, the gap in r²SCAN with a U was mostly too narrow, by up to 1.8 eV."], "caution": "Some of these results are doubtful; see the notes after them.", "structure": {"cell": {"a": 12.072}, "sites": [["Lu", "24c", 0.125, 0, 0.25], ["Ni", "16a", 0, 0, 0], ["Ni", "24d", 0.375, 0, 0.25], ["O", "96h", 0.0256, 0.0568, 0.6497]], "relaxed_in": "r²SCAN+U (U = 2.4 eV on Ni)", "starting_structure": "a calculated one from the Alexandria database"}, "values": {"magnetic_order": "antiferromagnetic", "kind_of_order_is_decided_in_this_method": false, "net_moment_μB_per_formula_unit": 0.0, "site_moments_μB": {"Ni1": [0.99, -0.99, 0.96, -0.96], "Ni2": [1.87, -1.87, 1.82, -1.82], "O": [0.18, -0.18, 0.1, -0.1]}, "list_of_orders_from_another_structure_or_filling": [{"order": "spins opposed in all of the Ni1–Ni2 pairs at 3.38 Å and none of the Ni1–Ni1 pairs at 5.24 Å", "energy_meV_per_magnetic_atom": -80}, {"order": "spins opposed in 2/3 of the Ni1–Ni2 pairs at 3.38 Å and none of the Ni1–Ni1 pairs at 5.24 Å", "energy_meV_per_magnetic_atom": -67}, {"order": "spins opposed in half of the Ni1–Ni2 pairs at 3.38 Å and half of the Ni1–Ni1 pairs at 5.24 Å", "energy_meV_per_magnetic_atom": -60}, {"order": "the ground state's order (spins opposed in 2/3 of the Ni1–Ni2 pairs at 3.38 Å and half of the Ni1–Ni1 pairs at 5.24 Å)", "energy_meV_per_magnetic_atom": -38}, {"order": "parallel spins", "energy_meV_per_magnetic_atom": 0}]}, "ground_state": {"method": "r²SCAN+U", "program": "dft", "energy_above_hull_meV_per_atom": 116}, "notes_on_the_results": {"notes": ["By their coarse meshes of k-points, the list's energies can be several meV off.", "The runs in the list of orders had another structure, spin state or filling of the orbitals than the ground state, so their energies don't measure the coupling of its spins.", "The magnetic order is undecided, since the order that was lowest in rougher runs has no final run on this structure. The values are for the lowest that has one. Spins are opposed in 2/3 of the Ni1–Ni2 pairs at 3.37 Å and in 2/3 of the Ni2–Ni2 pairs at 3.70 Å.", "This is the lowest state found from 73 collinear starts. The list's distances and energies, per Ni, are from rougher runs with fewer k-points, on the structure to which parallel spins first relaxed. With the two compared states relaxed and with the full k-points, this state lies 64 meV per Ni below parallel spins. The order that is lowest in the list ends 5.5 meV per Ni above this one. It seems to lack the change of structure that this one has. So that difference may be no coupling of the spins, and the pattern of the opposed spins is in doubt. The list leaves out further states, from −59 up. In the list, the states at −80, −67 and 0 are metals.", "Parallel spins gain 24 meV per Ni by a distortion that changes the crystal's symmetry, to which an opposed order led, and the comparison allows for that.", "In its magnetic order, a distortion strains the crystal by up to 0.2% and shifts atoms by up to 0.09 Å, which is averaged out in the structure that is given. Before that averaging, half of Ni1 has 6 O (2 at 1.91, 2 at 1.92 and 2 at 2.05 Å) and half has 6 O (2 at 1.88, 2 at 1.99 and 2 at 2.00 Å); 1/3 of Ni2 has 4 O (2 at 1.83 and 2 at 1.85 Å) and 2/3 has 4 O at 1.80 to 1.86 Å.", "The electrons with a U may settle in several states, and this is the lowest that a search found in this cell."]}}